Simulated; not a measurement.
{"formula": "BaSiO3", "space_group": "C2/c", "property": "dielectric response", "method": {"name": "r²SCAN perturbation theory, at 0 K", "program": "dft", "known_error": "In our tests against measurements, in r²SCAN, electronic permittivities of main-group and closed-shell compounds were typically 4% too high (65 crystals), and static ones under 20 were 4% off (85, mostly measured at room temperature)."}, "notes": ["The indices and the reflectance, at normal incidence, hold well below the gap and above the vibrations, and the polarisability is by Clausius and Mossotti's relation. A single permittivity is a mean over directions, and the single index and the reflectance follow from the mean electronic permittivity. The principal indices are listed lowest first, and the birefringence is their spread.", "Tensors have x along a and y in the plane of a and b, and a Born tensor is that of the atom at its site's listed position, with a row for each direction of the field. An element's sites are numbered in the structure's order.", "The listed frequencies are harmonic, at Γ and transverse, with each degenerate set given once. Stability away from Γ wasn't calculated.", "The remaining notes are on the crystal's structure and ground state.", "The gap in r²SCAN is typically 20 to 30% too narrow, by our tests."], "structure": {"cell": {"a": 12.977, "b": 7.513, "c": 11.343, "beta": 111.82}, "sites": [["Ba", "4c", 0.25, 0.25, 0], ["Ba", "8f", 0.0879, 0.2376, 0.4991], ["Si", "4e", 0, 0.8208, 0.25], ["Si", "8f", 0.1188, 0.463, 0.2466], ["O", "4e", 0, 0.3796, 0.25], ["O", "8f", 0.0448, 0.0763, 0.8826], ["O", "8f", 0.101, 0.316, 0.748], ["O", "8f", 0.125, 0.4121, 0.1128], ["O", "8f", 0.2145, 0.4122, 0.379]], "relaxed_in": "r²SCAN", "starting_structure": "a calculated one from the Alexandria database"}, "values": {"static_permittivity": 7.7, "electronic_permittivity": 2.7, "ionic_permittivity": 5.0, "refractive_index": 1.64, "principal_refractive_indices": [1.631, 1.631, 1.663], "birefringence": 0.033, "reflectance_below_the_gap": 0.059, "electronic_polarisability_Å3_per_formula_unit": 7.37, "static_permittivity_tensor": [[8.28, 0, 0.12], [0, 8.3, 0], [0.12, 0, 6.51]], "electronic_permittivity_tensor": [[2.66, 0, 0], [0, 2.66, 0], [0, 0, 2.77]], "born_charges_e": [{"site": "Ba1", "mean": 2.61, "tensor": [[2.79, -0.26, 0.2], [-0.26, 2.46, -0.11], [0.11, -0.05, 2.6]]}, {"site": "Ba2", "mean": 2.61, "tensor": [[2.54, -0.12, -0.07], [-0.12, 2.7, -0.05], [-0.04, -0.03, 2.6]]}, {"site": "Si1", "mean": 2.95, "tensor": [[2.63, 0, 0], [0, 2.92, 0], [0, 0, 3.3]]}, {"site": "Si2", "mean": 2.94, "tensor": [[2.84, -0.13, -0.02], [-0.13, 2.69, 0], [0, 0, 3.3]]}, {"site": "O1", "mean": -1.86, "tensor": [[-2.66, 0, 0.03], [0, -1.25, 0], [0.01, 0, -1.66]]}, {"site": "O2", "mean": -1.86, "tensor": [[-1.52, 0, -0.01], [0.02, -1.95, 0.51], [-0.02, 0.45, -2.11]]}, {"site": "O3", "mean": -1.86, "tensor": [[-1.6, -0.61, 0.01], [-0.61, -2.31, 0.02], [0.01, 0, -1.66]]}, {"site": "O4", "mean": -1.83, "tensor": [[-1.79, 0.18, 0.43], [0.18, -1.58, -0.25], [0.38, -0.23, -2.11]]}, {"site": "O5", "mean": -1.86, "tensor": [[-1.84, 0.17, -0.45], [0.19, -1.61, 0.26], [-0.4, 0.23, -2.14]]}], "infrared_active_frequencies_cm-1": [65, 69, 95, 98, 105, 105, 110, 111, 134, 139, 143, 147, 155, 155, 172, 172, 186, 196, 269, 282, 284, 312, 320, 329, 336, 337, 425, 427, 459, 461, 476, 520, 544, 558, 687, 687, 882, 901, 908, 951, 954, 961, 1024, 1032, 1032], "permittivity_that_each_adds": [0.0, 0.0, 0.11, 0.02, 0.03, 0.0, 0.16, 0.21, 0.13, 1.22, 1.03, 0.03, 0.0, 0.17, 0.01, 0.14, 0.03, 0.7, 0.02, 0.03, 0.0, 0.0, 0.04, 0.03, 0.0, 0.0, 0.15, 0.15, 0.0, 0.0, 0.0, 0.07, 0.0, 0.0, 0.07, 0.08, 0.0, 0.06, 0.06, 0.05, 0.05, 0.0, 0.17, 0.0, 0.0], "other_optical_frequencies_cm-1": [94, 97, 106, 106, 108, 108, 134, 143, 143, 166, 167, 176, 183, 190, 205, 273, 283, 284, 313, 321, 332, 348, 351, 428, 429, 458, 465, 475, 537, 545, 558, 684, 692, 882, 904, 904, 952, 954, 961, 1032, 1032, 1118], "highest_polar_longitudinal_frequency_cm-1": 1118}, "measured": ["Measured on BaSiO3 (P212121): refractive index 1.67.", "Measured on BaSiO3 (amorphous): refractive index 1.646 (at 589 nm).", "Measured on BaSiO3 (P212121): static permittivity 11.1 (polycrystal, 92.4% dense, Hakki-Coleman resonator)."], "ground_state": {"method": "r²SCAN", "program": "dft", "energy_above_hull_meV_per_atom": 0, "magnetic_order": "none"}, "notes_on_the_results": {"notes": ["Of the 5.00 that the ions add to the mean permittivity, 1.22 comes from the vibration at 139 cm⁻¹ (kinetic energy 48% Ba, 34% O and 17% Si), 1.03 from that at 143 cm⁻¹ (41% Ba, 41% O and 18% Si) and 0.70 from that at 196 cm⁻¹ (57% O, 27% Ba and 16% Si). The lowest vibration that adds 0.1 or more is at 95 cm⁻¹ (93% Ba), and adds 0.11. The polar vibrations' mean frequency, weighted by what each adds and taken over inverse squares, is 157 cm⁻¹.", "The lowest optical vibration's kinetic energy is 93% Ba, and the highest one's 51% O and 49% Si.", "The structure's symmetry forbids piezoelectricity."]}, "run_times": {"this_property": ["r²SCAN DFPT Γ-point phonons, permittivity and Born charges with their ground state (30 atoms, 18 k-points, further k-points of its own for the field's response): 67 s on 16 vCPUs (AMD EPYC)."]}}